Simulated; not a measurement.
{"film": "amorphous Ga₂O₃", "defect": "one H in an oxygen vacancy", "method": "Plane-wave PAW DFT in VASP 6.6.1, with the potentials In_d, Ga_d_GW, Zn, O and H, at 450 eV, in a periodic amorphous cell of about 72 metal atoms, made self-consistent at the one k-point (¼, ¼, ¼). Each run begins with a rough one in PBEsol, which in a charged cell gives a BRMIX warning, as it starts from neutral atoms. Every run is a single point at a structure that r²SCAN relaxed in our DFT code, in a cell that a learned potential had quenched. A defect's structure is a minimum from a search about one site. It needn't be the lowest there, nor its charge the stable one. The cell has one defect for about 100 O, and a uniform background cancels any charge. Its O are matched to the perfect film's by the least movement, which also names any vacant site, and a distance from the defect is from the nearest of that site and its H. r²SCAN and LAK are meta-GGAs, and HSE06 is a screened hybrid. A shift is a core electron's binding energy, as XPS sees it, less its element's mean in the perfect cell. An initial-state shift has no hole, and is that of the depth of r²SCAN's 1s level, for the metals too. A shift with the hole comes from the cost in total energy of taking an electron from one atom's O 1s, In 3d, Ga 2p or Zn 2p shell and out of the cell, while the valence electrons relax, without spin, and the atoms and the other core electrons are held. That cost less the 1s level's depth is set against its mean over eight O, or two atoms of that metal, drawn at random from the perfect cell, and the difference is added to the initial-state shift. A defect's cell is aligned with the perfect one on the levels of the half of the atoms that lie furthest from the defect. The atoms described are any hydroxyl's O, the nearest metal to any H on metal and, where electrons are trapped, the nearby metal or pair of metals whose spheres gain most s electrons in r²SCAN. Beside an H, those must also match the metals that hold the electrons in our DFT code. If that leaves no O or no metal, the most changed one is added, which is that within 4 Å whose 1s level the defect moves most, up or down. In, Ga and Zn count as bonded to O within 2.65, 2.35 and 2.5 Å, and to H within 2.45, 2.2 and 2.25, and H to O within 1.3.", "film's_making": "The film is modelled by 8 cubic, periodic and stoichiometric cells of 180 atoms, with no surface and no hydrogen of their own. A learned potential cooled each from a melt, at 10 K/ps from 1,900 to 700 K, at no pressure. r²SCAN relaxed the cells to zero pressure, though a cube keeps a shear stress of about 1 GPa, and aged them: it put a vacancy (neutral, and +2) or a proton at each O, or a hydride beside each metal atom, relaxed, undid that and relaxed again, and kept any form that was over 0.04 eV lower with no O–O or metal–metal bond. A wider search can still find lower ones. A sputtered or ALD film isn't made so, and its structure may differ.", "known_errors": "An initial-state shift can have the wrong sign beside a defect: in our first 450 or so defects, r²SCAN's hole added 0.4 to 1.0 eV at a hydroxyl, and took 0.3 to 1.0 eV from a metal with trapped electrons, 0.2 ± 0.1 from a hydride's metal and 0.1 ± 0.2 from an O beside a vacancy. Beside a charged defect that was alone, with no free carriers, the shifts would be roughly 0.2 eV higher for each positive charge and lower for each negative one, which can be 100% of them, and that isn't added. The few drawn atoms leave the zero of the shifts with a hole unsure by about 0.04 eV, or 8% of a shift of 0.5 eV. In five defects' cells, a cutoff of 600 eV or four k-points moved r²SCAN's shifts by at most 0.01 eV, or 2% of their mean size. Between gases, such shifts were within about 5% of those of PySCF with all electrons, though each metal had only two or three gases. No larger cell was tried, and no second code has repeated a film.", "lab_check": "Against hydroxyls' measured O 1s shifts in eight crystalline hydroxides and oxyhydroxides, r²SCAN's were 14% (0.16 eV) off on average, mostly too small, which passes our bar of 25%. LAK's and HSE06's were 12% off. In amorphous InGaZnO₄, ZnGa₂O₄ and ZnAl₂O₄, seven separations of O 1s from a metal's line, less the same in that metal's own oxide, were 92% (0.23 eV) off in r²SCAN, which misses that bar, though the sources themselves scatter by 0.1 to 0.3 eV. The shifts of metal–metal bonds in GaSe and InSe had the right sign and were 33% too small, but are too few for a test. No shift at a vacancy or a hydride was checked.", "series": "XPS shifts: single H atoms in oxygen vacancies in amorphous Ga₂O₃", "cell": {"name": "cell 1, site 80", "atoms_with_no_defect": "Ga72 O108", "side_Å": 12.95, "film's_density_g/cm³": 5.26}, "charge": "−1", "hydrogen_is": "H on metal", "metals_about_the_vacant_site_in_the_perfect_film": "Ga3", "atoms_within_4_Å_of_the_defect_or_described_below,_by_their_numbers_in_this_cell,_xyz_in_Å": "the vacant site: -0.89 0.67 -0.94; H 179: 0.00 0.00 0.00; Ga 57: -2.14 0.99 -1.16; Ga 45: -0.56 -1.38 0.54; Ga 18: -0.04 1.25 -2.41; Ga 5: 1.54 0.77 0.87; O 163: 2.16 -0.26 -0.63; O 119: -0.83 -0.54 2.20; O 101: -2.77 0.68 0.59; O 103: 0.18 1.87 1.71; O 117: -2.88 -0.10 -2.51; O 146: 0.54 -2.62 -0.29; O 110: -2.24 -1.80 -0.12; Ga 13: -1.65 1.38 1.94; O 167: -0.15 -0.17 -3.65; O 135: 2.13 -0.53 2.05; O 162: -3.07 2.65 -1.57; Ga 65: 2.33 -2.05 -0.42; O 151: -0.79 2.75 -3.39; Ga 70: -1.73 -1.02 -3.58; O 81: 1.76 1.44 -2.74; O 169: 2.85 1.98 0.21; O 152: -2.13 3.28 1.22; Ga 71: 3.18 1.12 -1.52; Ga 12: -3.66 -0.98 1.02; Ga 64: -2.63 2.94 -3.39", "about_this_form": ["Its H is bonded as at charge +1, and metals nearby trap the two further electrons. Except in Ga-rich films with no In, such forms nearly always lie over their site's form at +1 in HSE06, even with the Fermi level at the conduction edge."], "atoms": [{"line": "O 1s of atom 163", "is": "the most changed O within 4 Å", "neighbours_(and_how_many_O_each_metal_has)": "Ga at 1.81 Å (4 O), Ga at 1.92 Å (4 O), Ga at 1.94 Å (5 O); H at 2.26 Å", "from_the_defect_Å": 2.26, "in_the_perfect_film": "Ga at 1.87 Å (4 O), Ga at 1.87 Å (4 O), Ga at 2.06 Å (5 O)", "moved_from_there_Å": 0.81, "initial-state_shift_in_r²SCAN_eV": -0.42, "of_which_the_change_from_the_perfect_film_eV": -0.68, "shift_with_the_hole_eV": {"r²SCAN": -0.47, "LAK": -0.5, "HSE06": -0.48}}, {"line": "Ga 2p of atom 45", "is": "the nearest metal to an H on metal", "neighbours": "O at 1.85, 1.86 and 1.88 Å; H at 1.59 Å; nearest metal Ga at 3.03 Å", "from_the_defect_Å": 1.59, "in_the_perfect_film": "O at 1.89, 1.89, 1.93, 1.93 and 2.06 Å; nearest metal Ga at 2.89 Å", "moved_from_there_Å": 0.7, "initial-state_shift_in_r²SCAN_eV": 0.47, "of_which_the_change_from_the_perfect_film_eV": 0.26, "shift_with_the_hole_eV": {"r²SCAN": 0.19, "LAK": 0.22, "HSE06": 0.18}}, {"line": "Ga 2p of atom 57", "is": "a metal with a share of the trapped electrons", "neighbours": "O at 1.88, 1.88 and 1.94 Å; nearest metal Ga at 2.46 Å", "from_the_defect_Å": 1.31, "in_the_perfect_film": "O at 1.86, 1.86, 1.95, 1.95 and 1.99 Å; nearest metal Ga at 2.93 Å", "moved_from_there_Å": 0.74, "s_electrons_gained_in_r²SCAN": 0.13, "initial-state_shift_in_r²SCAN_eV": 0.31, "of_which_the_change_from_the_perfect_film_eV": 0.48, "shift_with_the_hole_eV": {"r²SCAN": -0.12, "LAK": -0.11, "HSE06": -0.16}}, {"line": "Ga 2p of atom 18", "is": "a metal with a share of the trapped electrons", "neighbours": "O at 1.84, 1.89 and 1.94 Å; nearest metal Ga at 2.46 Å", "from_the_defect_Å": 1.8, "in_the_perfect_film": "O at 1.81, 1.83, 1.85 and 1.87 Å; nearest metal Ga at 3.08 Å", "moved_from_there_Å": 0.12, "s_electrons_gained_in_r²SCAN": 0.11, "initial-state_shift_in_r²SCAN_eV": 0.01, "of_which_the_change_from_the_perfect_film_eV": -0.15, "shift_with_the_hole_eV": {"r²SCAN": -0.41, "LAK": -0.43, "HSE06": -0.46}}], "other_atoms_within_4_Å": {"columns": "the atom (and its neighbours), its distance from the defect in Å, its initial-state shift in r²SCAN, and the change in that from the perfect film, in eV", "rows": ["Ga 5 (4 O and 1 H, was 4 O) 1.93 0.28 0.01", "O 119 (Ga3) 2.42 -0.04 -0.03", "O 101 (Ga3) 2.42 0.47 0.51", "O 103 (Ga3) 2.54 0.18 -0.02", "O 117 (Ga3) 2.65 0.02 0.15", "O 146 (Ga3) 2.69 0.60 0.34", "O 110 (Ga3) 2.88 0.58 0.29", "Ga 13 (5 O) 2.90 0.26 0.14", "O 167 (Ga3) 2.94 0.21 -0.21", "O 135 (Ga3) 3.00 -0.13 0.10", "O 162 (Ga3) 3.01 0.59 0.16", "Ga 65 (4 O) 3.13 -0.06 -0.34", "O 151 (Ga3) 3.22 0.34 -0.38", "Ga 70 (4 O) 3.25 -0.01 -0.03", "O 81 (Ga3) 3.30 -0.39 -0.45", "O 169 (Ga3) 3.48 0.11 -0.64", "O 152 (Ga3) 3.61 0.35 -0.03", "Ga 71 (5 O, was 4 O) 3.70 -0.28 -0.59", "Ga 12 (5 O) 3.77 0.41 0.39", "Ga 64 (4 O) 3.77 0.53 -0.14"]}, "initial-state_shifts_in_r²SCAN_of_the_cell's_107_O": {"mean_change_from_the_perfect_film_of_the_14_within_4_Å_eV": -0.06, "greatest_eV": {"here": 0.76, "at_the_same_sites_in_the_perfect_film": 0.75}, "number_over_+0.8_eV": {"here": 0, "at_the_same_sites_in_the_perfect_film": 0}}, "rough_addition_to_the_shifts_beside_the_defect_if_it_were_alone,_with_no_background_or_free_carriers,_as_a_point_charge_in_the_film's_calculated_static_permittivity_eV": -0.23, "mean_seconds_for_one_hole_on_16_vCPUs,_with_the_last_two_starting_from_r²SCAN's_orbitals": {"the start in PBEsol": 410, "r²SCAN": 554, "LAK": 536, "HSE06": 3356}, "run_times": ["r²SCAN ground state, with core levels and field gradients, in VASP, 2 runs (180 atoms): 492 to 605 s each on 16 vCPUs (AMD EPYC).", "single points with a core hole in r²SCAN, then LAK, then HSE06, in VASP, 4 runs (180 atoms): 4,721 to 5,023 s each on 16 vCPUs (AMD EPYC).", "LAK ground state, with core levels and field gradients, in VASP (180 atoms): 958 s on 16 vCPUs (AMD EPYC).", "HSE06 ground state, with core levels and field gradients, in VASP (180 atoms): 4,104 s on 16 vCPUs (AMD EPYC)."]}